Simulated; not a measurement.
{"formula": "Ce3InC", "space_group": "Pm-3m", "property": "electric field gradients and quadrupole couplings", "method": {"name": "r²SCAN", "program": "dft", "known_error": "In our tests on 74 crystals, none a known magnet or with a U, 83 quadrupole couplings lay typically 10% from the measured ones, but small ones can be far off, and in four salts with nearly degenerate d orbitals Fe's Mössbauer splittings were mostly 1.6 to 3 times too large."}, "notes": ["The gradients are for atoms at rest. Vzz is the tensor's principal value of largest size, in 10²¹ V/m², and η its asymmetry.", "Nothing at Ce counts as a value, since the f shell may be partly filled, and this calculation can't be relied on for which of its orbitals are filled.", "Vzz at other sites: In 0 by symmetry, C 0 by symmetry.", "Spin–orbit coupling is left out, which can move the gradients at and beside Ce and In. In our tests it moved some heavy elements' by next to nothing, and Bi's in Bi₂Se₃ by over half.", "The gradients are those of the magnetic state, whose order, uneven filling of the orbitals or slight distortion can give a site a gradient or an asymmetry that the structure's symmetry forbids.", "The remaining notes are on the crystal's structure and ground state.", "r²SCAN leaves the 4f electron of trivalent Ce at the Fermi level, which can make an insulator a metal. A partly filled 4f shell has several states in r²SCAN, and a calculation can end in one that is up to 0.1 eV per atom above the lowest.", "r²SCAN can give a metal moments that are too large, or that the real one lacks, and can choose the wrong order."], "caution": "Some of these results are doubtful; see the notes after them.", "values": {"sites": null}, "structure": {"cell": {"a": 5.045}, "sites": [["Ce", "3c", 0, 0.5, 0.5], ["In", "1a", 0, 0, 0], ["C", "1b", 0.5, 0.5, 0.5]], "relaxed_in": "r²SCAN", "starting_structure": "a measured one from the Crystallography Open Database"}, "ground_state": {"method": "r²SCAN", "program": "dft", "energy_above_hull_meV_per_atom": 0, "magnetic_order": "ferromagnetic"}, "notes_on_the_results": {"notes": ["At Ce, Vzz = −31.3 along ⟨100⟩ (towards a neighbouring C) and η = 0.", "At another element's site that isn't called unsure, a coarser mesh of k-points may change the gradient by up to a quarter, or by 0.04 × 10²¹ V/m² where it is small.", "The remaining notes are on the crystal's structure and ground state.", "Learned potentials relaxed some other structures of this formula and put them higher, and DFT didn't calculate them, so one may still be lower."]}, "run_times": {"this_property": ["r²SCAN single point with electric field gradients (5 atoms, 3,456 k-points, spin-polarised): 32 s on 16 vCPUs (AMD EPYC).", "r²SCAN single point with electric field gradients (5 atoms, 1,458 k-points, spin-polarised): 59 s on 4 vCPUs (AMD EPYC).", "Together these used 12 vCPU-minutes."]}}